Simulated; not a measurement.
{"formula": "Ra2MgBi2", "space_group": "Ibam", "property": "orbital make-up of the electronic states", "method": {"name": "r²SCAN+rVV10, with Löwdin's projections of the states", "program": "our DFT code", "known_error": "In our tests on 61 crystals, our DFT code and VASP agreed within 0.05 eV on a centre and 1 point on a share nine times in ten, but another choice of orbitals often changes a share by 10 to 60% of itself, and typically moves a centre by 0.1 eV, or by 0.3 for an early metal's d and 0.7 for a metal's p."}, "notes": ["Our DFT code projects the states on free atoms' orbitals, made orthogonal by Löwdin's method, and our own script averages over energy, so counts and shares are approximate.", "A shell's centre is the mean energy of the middle 80% of its filled states, over all its element's atoms, and its marks are the means around their 10% and 90% points. Its count includes its share of the bonds, so a formally empty shell has one too.", "Energies are from the valence-band top, and states are counted down to −17 eV. A shell may have gaps between its marks, so its centre is a mean and needn't be a level. Weight in a distant band can pull a mark far out, and the centre too.", "The shares of the highest filled and the lowest empty state are means over any states that are degenerate with them. Those within 0.3 eV can differ, since a flatter band nearby can outweigh that state.", "The rest of the states lies in shells that aren't named, such as most elements' outer s, or in no orbital, as between the atoms. At the lowest empty state it is so large that the named shells are a poor description. Most metals' empty p shells aren't projected on, so their neighbours' counts and shares take in part of that weight.", "The empty d shell of Ra is projected on for the shares, and not for the counts.", "The d shell of Ra is wide enough to take in part of the neighbours' states, so its weight in the filled states can be too high.", "These states are calculated without spin–orbit coupling, which would split Bi 6p, and could mix or swap the make-up of the band edges.", "The remaining notes are on the crystal's structure and ground state.", "Nearly all the compounds of Ra from which the hull is built are copies of like elements' compounds, so a missing competing phase is likelier than usual.", "The ground state's two gaps alone don't show whether spin–orbit coupling has inverted the bands.", "Without spin–orbit coupling, the gap in r²SCAN+rVV10 of a compound of Pb, Bi or Po can be far wider than the real one, as it is in PbTe and Bi₂Te₃.", "With spin–orbit coupling a gap in r²SCAN+rVV10 is usually too narrow, unless the bands are inverted, so it needn't be nearer the real one than the gap without."], "structure": {"cell": {"a": 7.684, "b": 14.893, "c": 7.295}, "sites": [["Ra", "8j", 0.1893, 0.3592, 0], ["Mg", "4a", 0, 0, 0.25], ["Bi", "8j", 0.2103, 0.1122, 0]], "relaxed_in": "r²SCAN+rVV10", "starting_structure": "a guess, made by putting other elements into another crystal's structure, with its cell estimated from like compounds, by learned potentials and a fit to DFT's volumes"}, "values": {"filled_shells": {"Bi 6s": {"electrons_per_atom": 1.9, "centre_eV": -9.84, "lower_mark_eV": -10.8, "upper_mark_eV": -9.2}, "Bi 6p": {"electrons_per_atom": 4.9, "centre_eV": -1.34, "lower_mark_eV": -2.9, "upper_mark_eV": -0.4}}, "shares_within_0.3_eV_of_the_valence_band_top_percent": {"Bi 6p": 86, "Ra 6d": 10, "the rest": 4}, "shares_within_0.3_eV_of_the_conduction_band_bottom_percent": {"Ra 6d": 81, "Bi 6p": 8, "Bi 6s": 1, "the rest": 10}, "shares_of_the_highest_filled_state_percent": {"Bi 6p": 92, "Ra 6d": 4, "the rest": 4}, "shares_of_the_lowest_empty_state_percent": {"Bi 6s": 30, "Bi 6p": 1, "Ra 6d": 1, "the rest": 68}}, "ground_state": {"method": "r²SCAN+rVV10", "program": "our DFT code", "energy_above_hull_meV_per_atom": 0, "magnetic_order": "none"}, "run_times": {"this_property": ["Our DFT code, r²SCAN+rVV10 single point with density of states, 2 runs (10 atoms, 5×5×5 k-mesh, 9×9×9 k-mesh for the density of states): 56 to 71 s each on 16 vCPUs (Intel Xeon).", "Of these, the runs added for the analysis of the shells (methods run: r²SCAN+rVV10) used 19 vCPU-minutes.", "Of these, the runs added for the analysis of the band edges (methods run: r²SCAN+rVV10) used 15 vCPU-minutes.", "A calculation may also rest on runs that weren't added for it."]}}